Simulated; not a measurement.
{"series": "on bare wurtzite ZnO(10-10): MMe₃ dissociates at its bond to Me", "what_changes": "the central atom M", "about": "These values are gathered from the members' own records, and the series may have further members that aren't given here. A pair of members is compared in the methods that have both. The methods disagree on it if two put it in opposite orders, each by more than any stated margin, and it's otherwise too close to tell if one is within that margin. Signs are counted likewise. A percentage is null where the mean size is within the margin. Agreement between methods doesn't show that they're right.", "quantities": [{"quantity": "the barrier from the lowest earlier minimum on the surface to the saddle, in eV"}, {"quantity": "the largest rise on the whole way from the reactants to the products, any desorption included, in eV"}, {"quantity": "the saddle's energy from the gas, in eV"}, {"quantity": "the adsorption energy, in eV", "methods_and_checks": ["Plane-wave PAW DFT on slabs in the DFT code, with no zero-point terms. A learned potential proposed the structures, r²SCAN+rVV10 converged them, and any other method is a single point on those. This sort of step missed our check against measurements. Against 2 measured activation energies of water's and methanol's sticking on Si(001), with zero-point terms added, r²SCAN+rVV10 was off by 0.45 eV on average (123% of their mean size), and too low in each. On the same structures the error was 0.27 eV (74%) in HSE06-D3(BJ), 0.33 eV (92%) in rev-vdW-DF2, 0.15 eV (40%) in RPBE. An apparent activation energy of sticking is only a rough measure of the saddle's energy from the gas. No precursor was checked. RPBE has no dispersion term, so can put a state that dispersion binds, as it does a large adsorbed molecule, far too high. The methods' agreement is therefore also counted without it."], "members": [{"member": "Al (monomer)", "r²SCAN+rVV10": -2.48, "HSE06-D3(BJ)": -2.57, "rev-vdW-DF2": -2.15, "RPBE": -1.17, "ωB97M-V": -2.49}, {"member": "Ga", "note": "Its own record lists a doubt.", "r²SCAN+rVV10": -1.78, "HSE06-D3(BJ)": -1.81, "rev-vdW-DF2": -1.48, "RPBE": -0.48}, {"member": "In", "note": "Its own record lists a doubt.", "r²SCAN+rVV10": -1.92, "HSE06-D3(BJ)": -1.94, "rev-vdW-DF2": -1.64, "RPBE": -0.66, "ωB97M-V": -1.85}], "agreement": {"margin": 0.03, "all methods but RPBE": {"on_each_member's_sign": {"agree": 3, "disagree": 0}, "on_each_pair's_order": {"agree": 3, "disagree": 0}}, "all methods": {"on_each_member's_sign": {"agree": 3, "disagree": 0}, "on_each_pair's_order": {"agree": 3, "disagree": 0}}, "HSE06-D3(BJ) against r²SCAN+rVV10": {"on_each_member's_sign": {"agree": 3, "disagree": 0}, "on_each_pair's_order": {"agree": 3, "disagree": 0}, "mean_difference": -0.0467, "mean_absolute_difference_as_percent_of_the_mean_size": 2.3, "mean_absolute_difference_in_changes_between_members_as_percent_of_their_mean_size": 10.0}, "rev-vdW-DF2 against r²SCAN+rVV10": {"on_each_member's_sign": {"agree": 3, "disagree": 0}, "on_each_pair's_order": {"agree": 3, "disagree": 0}, "mean_difference": 0.303, "mean_absolute_difference_as_percent_of_the_mean_size": 14.7, "mean_absolute_difference_in_changes_between_members_as_percent_of_their_mean_size": 7.1}, "ωB97M-V against r²SCAN+rVV10": {"on_each_member's_sign": {"agree": 2, "disagree": 0}, "on_each_pair's_order": {"agree": 1, "disagree": 0}, "mean_difference": 0.03, "mean_absolute_difference_as_percent_of_the_mean_size": 1.8, "mean_absolute_difference_in_changes_between_members_as_percent_of_their_mean_size": 14.3}, "RPBE against r²SCAN+rVV10": {"on_each_member's_sign": {"agree": 3, "disagree": 0}, "on_each_pair's_order": {"agree": 3, "disagree": 0}, "mean_difference": 1.29, "mean_absolute_difference_as_percent_of_the_mean_size": 62.6, "mean_absolute_difference_in_changes_between_members_as_percent_of_their_mean_size": 7.1}}}, {"quantity": "the reaction energy, in eV", "methods_and_checks": ["Plane-wave PAW DFT on slabs in the DFT code, with no zero-point terms. A learned potential proposed the structures, r²SCAN+rVV10 converged them, and any other method is a single point on those. This sort of step missed our check against measurements. Against 2 measured activation energies of water's and methanol's sticking on Si(001), with zero-point terms added, r²SCAN+rVV10 was off by 0.45 eV on average (123% of their mean size), and too low in each. On the same structures the error was 0.27 eV (74%) in HSE06-D3(BJ), 0.33 eV (92%) in rev-vdW-DF2, 0.15 eV (40%) in RPBE. An apparent activation energy of sticking is only a rough measure of the saddle's energy from the gas. No precursor was checked. RPBE has no dispersion term, so can put a state that dispersion binds, as it does a large adsorbed molecule, far too high. The methods' agreement is therefore also counted without it."], "members": [{"member": "Al (monomer)", "r²SCAN+rVV10": -2.86, "HSE06-D3(BJ)": -2.84, "rev-vdW-DF2": -2.54, "RPBE": -1.51, "ωB97M-V": -2.87}, {"member": "Ga", "note": "Its own record lists a doubt.", "r²SCAN+rVV10": -1.85, "HSE06-D3(BJ)": -1.76, "rev-vdW-DF2": -1.55, "RPBE": -0.46}, {"member": "In", "note": "Its own record lists a doubt.", "r²SCAN+rVV10": -2.08, "HSE06-D3(BJ)": -1.94, "rev-vdW-DF2": -1.73, "RPBE": -0.58, "ωB97M-V": -1.99}], "agreement": {"margin": 0.03, "all methods but RPBE": {"on_each_member's_sign": {"agree": 3, "disagree": 0}, "on_each_pair's_order": {"agree": 3, "disagree": 0}}, "all methods": {"on_each_member's_sign": {"agree": 3, "disagree": 0}, "on_each_pair's_order": {"agree": 3, "disagree": 0}}, "HSE06-D3(BJ) against r²SCAN+rVV10": {"on_each_member's_sign": {"agree": 3, "disagree": 0}, "on_each_pair's_order": {"agree": 3, "disagree": 0}, "mean_difference": 0.0833, "mean_absolute_difference_as_percent_of_the_mean_size": 3.7, "mean_absolute_difference_in_changes_between_members_as_percent_of_their_mean_size": 11.9}, "rev-vdW-DF2 against r²SCAN+rVV10": {"on_each_member's_sign": {"agree": 3, "disagree": 0}, "on_each_pair's_order": {"agree": 3, "disagree": 0}, "mean_difference": 0.323, "mean_absolute_difference_as_percent_of_the_mean_size": 14.3, "mean_absolute_difference_in_changes_between_members_as_percent_of_their_mean_size": 5.0}, "ωB97M-V against r²SCAN+rVV10": {"on_each_member's_sign": {"agree": 2, "disagree": 0}, "on_each_pair's_order": {"agree": 1, "disagree": 0}, "mean_difference": 0.04, "mean_absolute_difference_as_percent_of_the_mean_size": 2.0, "mean_absolute_difference_in_changes_between_members_as_percent_of_their_mean_size": 12.8}, "RPBE against r²SCAN+rVV10": {"on_each_member's_sign": {"agree": 3, "disagree": 0}, "on_each_pair's_order": {"agree": 3, "disagree": 0}, "mean_difference": 1.41, "mean_absolute_difference_as_percent_of_the_mean_size": 62.4, "mean_absolute_difference_in_changes_between_members_as_percent_of_their_mean_size": 14.9}}}]}